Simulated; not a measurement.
{"formula": "Ca3PuHf2N6", "space_group": "C2/m", "property": "magnetic ground state among collinear orders", "method": {"name": "r²SCAN", "program": "dft", "known_error": "On compounds of Ce, Yb and the actinides in our tests, it told rightly whether a magnet has a net moment or is an antiferromagnet in 29 of 41, and gave moments to 30 of 43 that have no magnetic order."}, "notes": ["The moments are spins alone, and a site's is that within a sphere whose radius is about 0.4 of its atom's shortest bond.", "A label such as N1 counts that element's sites, in the structure's order.", "The values with spin–orbit coupling rest on a further run, with no atom moved and the spins started along c. All the others leave it out. A small change in an actinide's spin doesn't show that the coupling matters little.", "A partly filled 5f shell has several states in r²SCAN, and a calculation can end in one that is up to 0.1 eV per atom above the lowest, with another gap and another ranking of the magnetic orders.", "The moments on plutonium are the spins alone, without the orbital moment, which opposes the spin and is usually as large or larger. The real moments on plutonium, and their order, may be quite different, or they may vanish.", "r²SCAN puts the filled 5f levels of plutonium too high and the empty ones too low, so the real gap may be much wider than r²SCAN's.", "The ground state's two gaps alone don't show whether spin–orbit coupling has inverted the bands.", "With spin–orbit coupling a gap in r²SCAN is usually too narrow, unless the bands are inverted, so it needn't be nearer the real one than the gap without."], "caution": "Some of these results are doubtful; see the notes after them.", "structure": {"cell": {"a": 14.832, "b": 3.345, "c": 6.832, "beta": 104.49}, "sites": [["Ca", "2a", 0, 0, 0], ["Ca", "4i", 0.3304, 0, 0.6684], ["Pu", "2c", 0, 0, 0.5], ["Hf", "4i", 0.3306, 0, 0.1613], ["N", "4i", 0.1636, 0, 0.614], ["N", "4i", 0.176, 0, 0.066], ["N", "4i", 0.4872, 0, 0.2581]], "relaxed_in": "r²SCAN", "starting_structure": "a calculated one from the Alexandria database"}, "values": {"magnetic_order": "ferromagnetic", "kind_of_order_is_decided_in_this_method": false, "net_moment_μB_per_formula_unit": 4.0, "magnetisation_T": 0.28, "site_moments_μB": {"Pu": 3.62, "N1": -0.03, "N3": -0.09}, "with_spin_orbit": {"sizes_of_spin_moments_μB": {"Pu": 3.43}, "net_spin_moment_μB_per_formula_unit": 3.85}, "without_it_on_the_same_k_points": {"sizes_of_spin_moments_μB": {"Pu": 3.62}, "net_spin_moment_μB_per_formula_unit": 4.0}}, "ground_state": {"method": "r²SCAN", "program": "dft", "energy_above_hull_meV_per_atom": 13}, "notes_on_the_results": {"notes": ["By their coarse meshes of k-points, the list's energies can be several meV off.", "The magnetic order is undecided, since the lowest states are too close to rank with confidence. One of them has opposed spins and no net moment, and the values are for another.", "This is the lowest state found from eight collinear starts. The list's distances and energies, per Pu, are from rougher runs with fewer k-points, on the structure relaxed from parallel spins. With the full k-points, and relaxed only where that promised a gain, the best other state lies 0.4 meV per Pu higher. The gap depends on the order: in r²SCAN and on the same k-points, another state, with opposed spins and no net moment, has a gap that is 0.16 eV wider. In the rougher runs, an opposed order at +0.3 meV per Pu has a gap in r²SCAN that is 0.26 eV wider than parallel spins'. The list leaves out further states, from +29 up."]}}